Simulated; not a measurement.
{"formula": "CaIrO3", "space_group": "Cmcm", "property": "core-level shift in X-ray photoemission", "of": {"line": "Ir 4f", "reference": "iridium, in space group 225"}, "method": {"name": "r²SCAN without spin–orbit coupling, with a core electron lifted to the Fermi level on one atom in a supercell of 100 atoms, and the valence electrons relaxed (ΔSCF). Our own script subtracts the reference crystal's result", "program": "VASP 6.6.1 (and our DFT code for the ground state's spin–orbit coupling)", "known_error": "Our only tests on magnets were ten lines of Fe, Co, Ni, NiO, Co₃Sn₂S₂, CuBi₂O₄ and VN (to which r²SCAN gives moments), of which divalent Cu's lay 1.5 eV below the measured one, and the others from 0.7 below to 0.4 above, while in ionic oxides without moments most lines were about 1 eV too high."}, "notes": ["A positive shift is a higher binding energy than the reference's. The initial-state part is from the level's depth in the ground state, and the screening part is positive where the hole is screened less well than in the reference. Satellites, vibrations and surfaces are left out.", "The level's depth is from the crystal's own cell, and the screening part from two runs of the supercell with the same settings, with the hole and without. There the hole's atom is a species of its own, and the others may have softer PAW files.", "The reference was calculated at its measured structure.", "The remaining notes are on the crystal's structure and ground state.", "Without a U, r²SCAN can turn an insulating oxide or halide with moments into a metal.", "The magnetic orders were compared without spin–orbit coupling, which is strong on Ir, and can change which is lowest.", "r²SCAN can give a metal moments that are too large, or that the real one lacks, and can choose the wrong order."], "caution": "Some of these results are doubtful; see the notes after them.", "structure": {"cell": {"a": 3.17, "b": 9.778, "c": 7.288}, "sites": [["Ca", "4c", 0, 0.2483, 0.25], ["Ir", "4a", 0, 0, 0], ["O", "4c", 0, 0.9217, 0.25], ["O", "8f", 0, 0.3745, 0.5506]], "relaxed_in": "r²SCAN", "starting_structure": "a measured one from the Crystallography Open Database"}, "values": {"binding_energy_from_the_fermi_level_eV": 61.06, "binding_energy_shift_eV": 0.26, "initial_state_part_eV": 0.31, "screening_part_eV": -0.04, "counted_from": "the Fermi level", "reference_counted_from": "the Fermi level"}, "ground_state": {"method": "r²SCAN", "program": "Our DFT code, and our DFT code for spin–orbit coupling, in r²SCAN's locally collinear form", "energy_above_hull_meV_per_atom": 0, "magnetic_order": "antiferromagnetic", "kind_of_order_is_decided_in_this_method": false}, "notes_on_the_results": {"notes": ["The spins were started in the crystal's antiferromagnetic order. The reference, iridium, is calculated with no moments allowed, so any shift includes what the moments themselves do. The calculated moment on Ir, if it is real, would split the line into a multiplet. That is left out, since the level is averaged over both spins, so a spectrum's tallest peak may lie elsewhere. The hole changes its atom's valence moment from 0.4 to 0.0 μB. A real line then has satellites, and this is the energy of its best screened part.", "A magnetic oxide or halide that has no gap here may be a false metal, whose orbitals can rearrange throughout the supercell once the hole lowers the symmetry, and so make the hole too cheap. A cell of 40 atoms gives the same cost within 0.1 eV, which shows no sign of such a rearrangement. It doesn't tell whether the real crystal has a gap.", "The remaining notes are on the crystal's structure and ground state.", "Learned potentials relaxed some other structures of this formula and put them higher, and DFT didn't calculate them, so one may still be lower.", "The magnetic order is undecided, since the lowest states are too close to rank with confidence.", "With the coupling, single spins ended up to 23° from their starting order and axis, so its changes include that.", "With spin–orbit coupling, Ir's spin density can point many ways within each atom, and r²SCAN has no unique form for that. The run with it takes the locally collinear form, which follows the spin's direction at each point. The gap and Ir's spin can depend strongly on that choice, and on the code. The projected form, which is our DFT code's default and takes only the spin along one axis, tends to give narrower gaps, and the multicollinear form wider ones. None is known to be the most accurate."]}, "run_times": {"this_property": ["VASP, r²SCAN ground state with its core levels, 2 runs: 13 s (1 atom, 24×24×24 k-mesh) and 26 min (20 atoms, 480 k-points, spin-polarised) on 16 vCPUs (AMD EPYC).", "VASP, r²SCAN ΔSCF core-level binding energy from a ground state and a core-hole run, 3 runs: from 4.0 min (27 atoms, 4×4×4 k-mesh) to 78 min (100 atoms, 24 k-points, spin-polarised) on 16 vCPUs, summing to 1.9 h.", "Together these used 38 vCPU-hours.", "Its runs, timed or not, include those on its reference."]}}